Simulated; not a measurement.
{"formula": "LaCo3Ga2", "space_group": "P6/mmm", "property": "surface energy and work function", "of": {"face": "(0 0 0 1)", "terminations": ["LaCo9, with La2Ga6 at 2.00 Å beneath it as cut", "La2Ga6, with LaCo9 at 2.00 Å beneath it as cut"]}, "method": {"name": "r²SCAN on a slab", "program": "dft", "known_error": "In our r²SCAN tests on four faces of Fe and Ni, work functions were 0.25 to 1.0 eV too low, and Fe's mean surface energy matched measurement; other magnets' are untested."}, "notes": ["The slab was started in the crystal's magnetic order, and no other was tried at the face.", "The surface stress is rough: in our test on one face of a metal, it went from 0.8 to 1.9 N/m with the mesh and the thickness.", "The moments are sizes, for each element's outermost atoms, however deep those lie. Each is within a sphere whose radius is about 0.4 of its atom's shortest bond, so a change in that bond at the face changes the value by that alone.", "The cut breaks 25.7 Co–Ga (2.46 to 2.65 Å), 17.1 La–Co (3.11 to 3.28 Å), 8.6 La–Ga (3.40 Å) and 4.3 La–La (3.99 Å) bonds per nm², for the two new faces together.", "The slab's two sides differ, so its energy and stress are their means, and any pair of numbers is in the order of the terminations.", "The slab is bare and stoichiometric. A learned potential (PET-OMat) chose its cut and starting positions, from which r²SCAN relaxed it, with its middle held. A reconstruction may have been missed, and no other thickness was tried.", "The remaining notes are on the crystal's structure and ground state.", "r²SCAN puts the magnetic metals Cr, Fe and Co too low in energy beside many of their compounds, so one that has been made can seem unstable, most of all where that element is among its competing phases.", "r²SCAN can give a metal moments that are too large, or that the real one lacks, and can choose the wrong order."], "caution": "Some of these results are doubtful; see the notes after them.", "structure": {"cell": {"a": 8.993, "c": 3.995}, "sites": [["La", "1a", 0, 0, 0], ["La", "2d", "1/3", "2/3", 0.5], ["Co", "3f", 0.5, 0, 0], ["Co", "6l", 0.1804, 0.3608, 0], ["Ga", "6k", 0.3066, 0, 0.5]], "relaxed_in": "r²SCAN", "starting_structure": "a calculated one from the Materials Project", "slab": {"atoms": 72, "thickness_A": 16.0, "surface_cell": {"a": 8.99, "b": 8.99, "gamma": 60.0}}}, "values": {"mean_surface_energy_J_per_m2": 1.56, "work_function_eV": [3.7, 3.97], "mean_tensile_surface_stress_averaged_over_directions_N_per_m": 2.2, "outer_atoms_move_out_from_slab_middle_A": [{"La": 1.03, "Co": -0.07}, {"La": 0.03, "Ga": 0.0}], "moment_within_spheres_of_topmost_atoms_μB": [{"Co": 1.72}, {"Co": {"least": 1.12, "greatest": 1.85}}], "their_moment_within_spheres_in_the_crystal_μB": [{"Co": {"least": 1.08, "greatest": 1.81}}, {"Co": {"least": 1.08, "greatest": 1.81}}]}, "ground_state": {"method": "r²SCAN", "program": "dft", "energy_above_hull_meV_per_atom": 158, "magnetic_order": "antiferromagnetic"}, "notes_on_the_results": {"notes": ["Relaxing moves La atoms by up to 1.0 Å, so the values are of a face that has rearranged, and may no longer end as it was cut.", "The crystal itself has a stress across the face that comes to 0.5 N/m, so the surface stress may be off by about as much.", "The remaining notes are on the crystal's structure and ground state.", "Another structure of this formula, one built by analogy with a form of CeCo₃Ga₂, in space group P-62m, lies 12 meV per atom below the crystal."]}, "run_times": {"this_property": ["The learned potential PET-OMat, first guess at the structure, which DFT may not use (36 atoms): 12 s on 4 vCPUs (AMD EPYC).", "The learned potential PET-OMat, screening and relaxations of candidate slabs, 3 runs (at most 96 atoms): from 92 s (3 faces) to 1.9 min (1 face) on 16 vCPUs (AMD EPYC), summing to 5.0 min.", "r²SCAN relaxation in a fixed cell, 2 runs (72 atoms, spin-polarised, cell with vacuum): 6.8 min (25 k-points, 6 steps) and 17 min (15 k-points, 8 steps) on 16 vCPUs (AMD EPYC).", "r²SCAN single point, 3 runs (spin-polarised): from 3.4 min (36 atoms, 588 k-points) to 9.3 min (72 atoms, 49 k-points, cell with vacuum) on 16 vCPUs (AMD EPYC), summing to 19 min.", "r²SCAN relaxation in a fixed cell, 2 runs (72 atoms, spin-polarised, cell with vacuum): 28 s (25 k-points, 9 steps) and 36 s (15 k-points, 10 steps) on one H100 GPU.", "r²SCAN relaxation in a fixed cell, 2 runs (72 atoms, 25 k-points, spin-polarised, cell with vacuum): 4.4 min (7 steps) and 5.4 min (8 steps) on 16 vCPUs (AMD EPYC).", "r²SCAN single point, 2 runs (72 atoms, spin-polarised, cell with vacuum): 6.5 min (49 k-points) and 8.3 min (35 k-points) on 32 vCPUs (AMD EPYC).", "r²SCAN single point, 3 runs (spin-polarised): from 4 s (36 atoms, 441 k-points) to 11 s (36 atoms, 420 k-points) on one H100 GPU, summing to 23 s.", "r²SCAN single point, 2 runs (spin-polarised): 3.1 min (36 atoms, 441 k-points) and 6.2 min (72 atoms, 49 k-points, cell with vacuum) on 16 vCPUs.", "Together these used 26 vCPU-hours and 86 s of an H100.", "These runs were for 6 cuts of its faces together."]}}